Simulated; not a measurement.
{"formula": "Sr3Ag3Au2", "space_group": "Cmcm", "property": "Bader charges", "method": {"name": "r²SCAN, with Bader's analysis of the density", "program": "our DFT code", "known_error": "In our tests on over 100 crystals, our DFT code's and VASP's mean charges of an element differed by 0.01 e in the median, and by about 0.3 e at most, in perchlorates, where our DFT code's match a calculation with all the electrons."}, "notes": ["Sites are numbered by element in the order of the structure's list, and are given only where an element's atoms differ by 0.05 e or more.", "A Bader charge is not an oxidation state: in a salt it's usually smaller, and in an alloy it also counts how the atoms share the space.", "Our own script averages the atoms' charges, and gives any maximum of the density on a bond between two like atoms of a non-metal or metalloid to those atoms.", "Electrons between the atoms, as in an electride, count as an atom's unless the density has a maximum there.", "The values leave out spin–orbit coupling."], "values": {"mean_charges_e": {"Sr": 1.38, "Ag": -0.67, "Au": -1.06}, "charges_of_unlike_sites_e": {"Ag1": -1.01, "Ag2": -0.5}, "mean_basin_volumes_Å3": {"Sr": 20.8, "Ag": 29.5, "Au": 31.7}}, "structure": {"cell": {"a": 4.683, "b": 11.266, "c": 16.242}, "sites": [["Sr", "4c", 0, 0.1289, 0.25], ["Sr", "8f", 0, 0.4028, 0.0994], ["Ag", "4c", 0, 0.8394, 0.25], ["Ag", "8f", 0, 0.111, 0.0386], ["Au", "8f", 0, 0.3013, 0.6077]], "relaxed_in": "r²SCAN", "starting_structure": "a calculated one from the Alexandria database"}, "ground_state": {"method": "r²SCAN", "program": "our DFT code", "energy_above_hull_meV_per_atom": 26, "magnetic_order": "none"}, "run_times": {"this_property": ["Our DFT code, r²SCAN single point with Bader charges (16 atoms, 288 k-points): 47 s on 16 vCPUs (Intel Xeon)."]}}